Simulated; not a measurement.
{"formula": "SrCu(TeO3)2", "space_group": "C2/c", "property": "magnetic ordering temperature, exchange couplings and magnons", "method": {"name": "r²SCAN+U (U = 3 eV on Cu) fit to collinear orders' energies, with a classical Monte Carlo", "program": "The DFT code and UppASD 6.0.2", "known_error": "Our tests had too few crystals with such spins to give its error."}, "notes": ["These values belong to the calculated collinear order, which may well not be the real one, and another order would have others.", "The couplings are from the energies of collinear orders, with the relaxed crystal held. 14 runs were made, in cells of up to 40 atoms. The k-meshes have 12 to 24 points.", "Without a U, this fit gave KCuF₃ five times its measured temperature, so with spins on Cu its temperatures may be far too high.", "The model leaves out anisotropy, which can hold a collinear order against a small gain.", "The Curie–Weiss temperature is much rougher than an ordering temperature, and can have the wrong sign where couplings compete.", "A coupling's neighbours are the number of such pairs that an atom of its first site has, on average.", "With the same couplings, quantum spins S would have mean-field and Curie–Weiss temperatures (S + 1)/S times as large as these classical ones.", "With a U the couplings and magnons may still be too strong. Classical spins order too low, which can hide that in the temperature.", "The values leave out spin–orbit coupling.", "The remaining notes are on the crystal's structure and ground state.", "In our tests on ten oxides and oxychlorides of divalent Cu, the gap in r²SCAN with a U missed measured ones by 0.4 eV on average, and was from 1.0 too narrow to 0.4 too wide.", "r²SCAN+U can choose the wrong magnetic order, or give one to a crystal that really has none."], "caution": "Some of these results are doubtful; see the notes after them.", "values": {"neel_temperature_K": null, "mean_field_temperature_K": null, "curie_weiss_temperature_K": -13, "model_keeps_the_order": false, "magnon_bandwidth_meV": null, "mean_spins_with_what_they_induce_μB": {"Cu": 1.0}, "chief_couplings": [{"pair": "Cu–Cu", "distance_Å": 4.9, "neighbours": 2, "spins": "half opposed", "J_meV": -0.1}, {"pair": "Cu–Cu", "distance_Å": 4.9, "neighbours": 2, "spins": "half opposed", "J_meV": -0.04}, {"pair": "Cu–Cu", "distance_Å": 5.34, "neighbours": 2, "spins": "opposed", "J_meV": -1.51}, {"pair": "Cu–Cu", "distance_Å": 7.55, "neighbours": 2, "spins": "opposed", "J_meV": 0.0}, {"pair": "Cu–Cu", "distance_Å": 8.99, "neighbours": 4, "spins": "half opposed", "J_meV": 0.0}, {"pair": "Cu–Cu", "distance_Å": 9.25, "neighbours": 4, "spins": "parallel", "J_meV": 0.0}]}, "structure": {"cell": {"a": 8.222, "b": 5.342, "c": 15.091, "beta": 89.93}, "sites": [["Sr", "4e", 0, 0.0616, 0.25], ["Cu", "4a", 0, 0, 0], ["Te", "8f", 0.1545, 0.5027, 0.0895], ["O", "8f", 0.0465, 0.1899, 0.6061], ["O", "8f", 0.0314, 0.2924, 0.4228], ["O", "8f", 0.1992, 0.4287, 0.2056]], "relaxed_in": "r²SCAN+U (U = 3 eV on Cu)", "starting_structure": "a calculated one from the Open Quantum Materials Database"}, "ground_state": {"method": "r²SCAN+U", "program": "dft", "energy_above_hull_meV_per_atom": 50, "magnetic_order": "antiferromagnetic"}, "notes_on_the_results": {"notes": ["They are fitted to E = −Σ J e·e over pairs of unit vectors, so a positive J favours parallel spins. There are 6 couplings, out to 9.2 Å, which take in those of longer bonds. The fit has no separate term for 4 bonds within that reach, the shortest at 8.22 Å, so their couplings are either missing or taken in by others. The fit misses the energies by 0.00 meV per spin, where those energies span 3.2 meV per spin.", "All of one atom's couplings add up to: Cu +3.04 meV. In such a sum each counts as positive where it favours this order. In the model, parallel spins lie 3.2 meV per spin above this order, with the structure held.", "Cooled in UppASD, the model ends in a spiral or canted state, 0.05 meV per spin below this order. That gain is 3.3% of the cooled state's energy. In that state the Cu–Cu pairs at 4.90 Å that are opposed in this order have a mean cosine of +0.01, and the Cu–Cu pairs at 4.90 Å that are parallel in this order have a mean cosine of −0.01.", "In a classical Monte Carlo (UppASD) the cooled state orders at 2.1 K, against 12 K in mean field. Since that state isn't the collinear order that was calculated, neither of its temperatures is given as a value. In one direction its order has next to no stiffness, since its layers or chains are hardly coupled or since couplings cancel, and a lone layer or chain of such spins never quite orders. So the Monte Carlo's figure is only an estimate: the temperature at which the order spreads across the finite sample that was simulated, or across one of its layers. Whether and where the real crystal orders would depend on its anisotropy and on quantum fluctuations, which are left out.", "The remaining notes are on the crystal's structure and ground state.", "The crystal lies 50 meV per atom above another structure of this formula, in space group P4_132."]}, "run_times": {"this_property": ["r²SCAN+U single point, 13 runs (spin-polarised): from 12 s (20 atoms, 24 k-points) to 24 s (40 atoms, 20 k-points) on 16 vCPUs (AMD EPYC), summing to 4.0 min.", "r²SCAN+U single point (20 atoms, 24 k-points, spin-polarised): 18 s on 4 vCPUs (AMD EPYC).", "UppASD, classical Heisenberg Monte Carlo temperature scan with the model's ground state (4 spins and 32 couplings per cell, supercells of some thousands of spins): 45 s on 16 vCPUs (AMD EPYC).", "Together these used 78 vCPU-minutes."]}}